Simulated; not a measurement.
{"formula": "HfZr3O8", "space_group": "I-42m", "property": "surface energy and band edges", "of": {"face": "(1 0 1)", "terminations": ["O, with Zr at 0.45 Å, O at 0.90 Å, O at 1.15 Å, Zr at 1.59 Å, O at 2.05 Å, O at 2.29 Å and Hf at 2.74 Å beneath it as cut", "O, with Zr at 0.44 Å, O at 0.90 Å, O at 1.13 Å and Hf at 1.59 Å beneath it as cut"]}, "method": {"name": "r²SCAN on a slab", "program": "dft"}, "notes": ["The cut breaks 23.7 Zr–O (2.07 to 2.40 Å) and 3.4 Hf–O (2.39 Å) bonds per nm², for the two new faces together.", "The slab's two sides differ, so its energy and stress are their means, and any pair of numbers is in the order of the terminations.", "The slab is bare and stoichiometric. A learned potential (PET-OMat) chose its cut and starting positions, from which r²SCAN relaxed it, with its middle held.", "The values leave out spin–orbit coupling.", "The remaining notes are on the crystal's structure and ground state.", "The gap in r²SCAN is typically 20 to 30% too narrow, by our tests."], "caution": "Some of these results are doubtful; see the notes after them.", "structure": {"cell": {"a": 5.084, "c": 10.444}, "sites": [["Hf", "2a", 0, 0, 0], ["Zr", "2b", 0, 0, 0.5], ["Zr", "4d", 0, 0.5, 0.25], ["O", "8i", 0.2487, 0.2487, 0.098], ["O", "8i", 0.2501, 0.2501, 0.8487]], "relaxed_in": "r²SCAN", "starting_structure": "an ordered model of a disordered alloy, made by putting other elements into a structure from the Materials Project or the Crystallography Open Database and relaxing it with the learned potential PET-OMat", "slab": {"atoms": 60, "thickness_A": 22.9, "surface_cell": {"a": 5.08, "b": 6.34, "gamma": 113.6}}}, "values": {"mean_surface_energy_J_per_m2": null, "ionisation_energy_eV": null, "electron_affinity_eV": null}, "ground_state": {"method": "r²SCAN", "program": "dft", "energy_above_hull_meV_per_atom": 32, "magnetic_order": "none"}, "notes_on_the_results": {"notes": ["More than 3.5 Å below the face, neighbouring atoms move 0.5 Å against each other as the slab relaxes, so it may no longer be a piece of this crystal. So its figures are unreliable, and none is given as a value."], "on_the_method": {"known_error": "None applies, since it gives no value."}}, "run_times": {"this_property": ["The learned potential PET-OMat, first guess at the structure, which DFT may not use (12 atoms): 11 s on 4 vCPUs (Intel Xeon).", "The learned potential PET-OMat, screening and relaxations of candidate slabs, 3 runs (at most 128 atoms): from 95 s (1 face) to 3.9 min (12 faces) on 16 vCPUs, summing to 7.1 min.", "r²SCAN single point, 8 runs: from 9 s (12 atoms, 80 k-points) to 46 s (48 atoms, 4 k-points, cell with vacuum) on 4 vCPUs, summing to 2.8 min.", "r²SCAN single point, 9 runs (cell with vacuum): from 13 s (36 atoms, 16 k-points) to 60 s (72 atoms, 12 k-points) on 16 vCPUs, summing to 4.7 min.", "r²SCAN relaxation in a fixed cell, 7 runs (cell with vacuum): from 12 s (24 atoms, 16 k-points, 5 steps) to 70 s (60 atoms, 12 k-points, 10 steps) on 16 vCPUs (AMD EPYC), summing to 4.4 min.", "r²SCAN relaxation in a fixed cell (36 atoms, 12 k-points, cell with vacuum, 6 steps): 1.8 min on 4 vCPUs (Intel Xeon Platinum 8488C).", "r²SCAN single point with band energies, 4 runs (cell with vacuum): from 20 s (36 atoms, 16 k-points, bands at 24 k-points) to 70 s (60 atoms, 16 k-points, bands at 29 k-points) on 16 vCPUs (AMD EPYC), summing to 3.6 min.", "r²SCAN single point with band energies (12 atoms, 75 k-points, bands at 1 k-point): 7 s on 4 vCPUs (AMD EPYC).", "HSE06 single point with band energies (12 atoms, 75 k-points, bands at 5 k-points): 20 s on 16 vCPUs (AMD EPYC).", "HSE06 single point, 2 runs (cell with vacuum): 69 s (24 atoms, 9 k-points) and 5.5 min (48 atoms, 4 k-points) on 16 vCPUs (AMD EPYC).", "Together these used 7.5 vCPU-hours.", "These runs were for 4 cuts of its faces together."]}}